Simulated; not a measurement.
{"formula": "CdZnTe2", "space_group": "P-4m2", "property": "point defect", "of": {"defect": "Te on Zn's site"}, "method": {"name": "DD-RSH-CAM supercell at one k-point, with the atoms held where r²SCAN+rVV10 left them after a search in PBEsol, and corrected for its size", "program": "VASP 6.6.1, with our DFT code for the band gap and the permittivities, and pydefect 0.10.1 for the correction", "known_error": "This sort of defect wasn't checked systematically, but donors' levels deeper than 0.1 eV were 0.4 eV from measured ones on average, and anion vacancies' 0.2 eV."}, "notes": ["Charges from +4 to −2 were calculated, in a supercell of 48 atoms whose images lie 11.8 Å apart. There, at one mean-value k-point, away from Γ, VASP relaxed 24 defect structures with PBEsol, and then, with r²SCAN+rVV10, the best at each charge that the defect held. A relaxation stops, often at its first step in the second functional, once it is predicted to gain under 4 meV more in the first or 8 meV in the second, and that gain is counted. One that runs out of steps may have up to 50 meV left. The size correction (after Kumagai and Oba) uses a static permittivity of 10.4 to 10.6 by axis.", "Only the nearest neighbours are listed, so longer bonds may be left out.", "The remaining notes are on the crystal's structure and ground state.", "The gap in r²SCAN+rVV10 is typically 20 to 30% too narrow, by our tests.", "With spin–orbit coupling a gap in r²SCAN+rVV10 is usually too narrow, so it needn't be nearer the real one than the gap without."], "caution": "Some of these results are doubtful; see the notes after them.", "structure": {"cell": {"a": 4.436, "c": 6.346}, "sites": [["Cd", "1a", 0, 0, 0], ["Zn", "1c", 0.5, 0.5, 0.5], ["Te", "2g", 0, 0.5, 0.2705]], "relaxed_in": "r²SCAN+rVV10", "starting_structure": "an ordered model of a disordered alloy, made by putting other elements into a structure from the Materials Project or the Crystallography Open Database and relaxing it with the learned potential PET-OMat"}, "values": {"host_band_gap_eV": 2.25, "stable_charges": [2, 1, 0, -2], "further_charges_may_be_stable": true, "transition_levels": [{"charges": "+2/+1", "above_valence_band_eV": 0.22, "below_conduction_band_eV": 2.03}, {"charges": "+1/0", "above_valence_band_eV": 0.55, "below_conduction_band_eV": 1.7}, {"charges": "0/-2", "above_valence_band_eV": 1.48, "below_conduction_band_eV": 0.77}]}, "ground_state": {"method": "r²SCAN+rVV10", "program": "our DFT code", "energy_above_hull_meV_per_atom": 12, "magnetic_order": "none"}, "notes_on_the_results": {"notes": ["VASP then ran DD-RSH-CAM on five of the defect's structures and on the perfect cell, with the atoms held. Those are the states that were stable in r²SCAN or might become so, and the hybrid hasn't tested any other charge. The valence-band top is the perfect cell's highest level, moved by r²SCAN's step from its k-point to the true top, and the gap of 2.2 eV is DD-RSH-CAM's by our DFT code. These values leave out spin–orbit coupling, which narrows the ground state's gap by 0.27 eV. DD-RSH-CAM's share of exact exchange falls from 100% at short range to 13% at long range, which is the inverse of the crystal's electronic permittivity, and is half way between at 0.4 Å.", "As the Fermi level rises through the gap, the defect's charge goes from +2 to +1, then 0, then −2. (+2/+1) lies 0.22 eV above the valence-band top and 2.03 eV below the conduction-band bottom. (+1/0) lies 0.55 eV above the valence-band top and 1.70 eV below the conduction-band bottom. (0/−2) lies 1.48 eV above the valence-band top and 0.77 eV below the conduction-band bottom. It takes more than one electron at once, but there the charge −1 lies 0.04 eV higher, so near that a negative U isn't shown.", "Counting from the valence-band top, the study from r²SCAN+rVV10's energies, in HSE06's gap of 1.8 eV, has (+2/+1) at 0.05 eV; (+1/0) at 0.42 eV; (0/−2) at 1.22 eV. That puts (+2/+1) 1.77 eV, (+1/0) 1.40 eV and (0/−2) 0.59 eV below HSE06's conduction-band bottom.", "At a charge of +2, it has 4 Te at 2.95 Å, where Zn had 4 Te at 2.65 Å. At a charge of +1, with one unpaired electron and 86% of the atoms' spin on two Te, it has 4 Te at 2.87 to 3.34 Å, where Zn had 4 Te at 2.65 Å, and lies 0.6 Å off the site. At a charge of 0, it has 3 Te at 2.85 to 2.95 Å, where Zn had 4 Te at 2.65 Å, and lies 1.0 Å off the site. At a charge of −2, it has 2 Te at 2.87 to 3.11 Å and 2 Cd at 2.89 Å, where Zn had 4 Te at 2.65 Å, and lies 1.8 Å off the site, and one Te atom has moved 1.6 Å away from the defect's site.", "That near the valence-band top, and at so high a charge, (+2/+1) may not lie in the gap at all, given the error of the correction for the cell's size.", "The remaining notes are on the crystal's structure and ground state.", "Another structure of this formula, one from the Materials Project in space group I-42d, lies 8 meV per atom below the crystal."]}, "run_times": {"this_property": ["Our DFT code, r²SCAN DFPT permittivity and Born charges with their ground state (4 atoms, 245 k-points, 700-point k-mesh for the density and further k-points of its own for the field's response): 1.7 min on 4 vCPUs (Intel Xeon Platinum 8375C).", "Our DFT code, RPA@r²SCAN dielectric matrix at one q-point with its ground state (4 atoms, 4 k-points, 1,121 empty bands, 150 eV screening cutoff): 6 s on 16 vCPUs (AMD EPYC).", "Our DFT code, DD-RSH-CAM single point (4 atoms, 108 k-points): 13 s on 16 vCPUs (AMD EPYC).", "Our DFT code, DD-RSH-CAM's screened stand-in single point with band energies (4 atoms, 108 k-points, bands at 2 k-points): 21 s on 16 vCPUs (AMD EPYC).", "Our DFT code, r²SCAN single point, 2 runs (4 atoms): 5 s (72 k-points) and 7 s (294 k-points) on 4 vCPUs (AMD EPYC).", "Our DFT code, r²SCAN single point with band energies, 3 runs (4 atoms): from 4 s (72 k-points, bands at 13 k-points) to 10 s (72 k-points, bands at 66 k-points) on 4 vCPUs (AMD EPYC), summing to 18 s.", "Our DFT code, HSE06 single point with band energies (4 atoms, 108 k-points, bands at 2 k-points): 22 s on 16 vCPUs (Intel Xeon).", "Our DFT code, r²SCAN DFPT Γ-point phonons, permittivity and Born charges with their ground state (4 atoms, 245 k-points, 700-point k-mesh for the density and further k-points of its own for the field's response): 1.8 min on 4 vCPUs (Intel Xeon Platinum 8375C).", "pydefect, finite-size charge corrections, 26 runs: 2 to 3 s each on 4 vCPUs, summing to 55 s.", "Its runs, timed or not, include those on the perfect crystal, and the semilocal search for the defect's structures."]}}